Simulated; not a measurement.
{"formula": "NaMnPO4", "space_group": "Pnma", "property": "electric field gradients and quadrupole couplings", "method": {"name": "r²SCAN+U (U = 1.7 eV on Mn)", "program": "dft", "known_error": "In our tests on 74 crystals, none a known magnet or with a U, 83 quadrupole couplings lay typically 10% from the measured ones, but small ones can be far off, and in four salts with nearly degenerate d orbitals Fe's Mössbauer splittings were mostly 1.6 to 3 times too large."}, "notes": ["The gradients are for atoms at rest. Vzz is the tensor's principal value of largest size. A coupling is the size of eQVzz/h, for the isotope's tabulated quadrupole moment Q (Stone, IAEA, INDC(NDS)-0833, 2021). A site's number counts its element's sites in the structure's order.", "The gradients are those of the magnetic state, whose order, uneven filling of the orbitals or slight distortion can give a site a gradient or an asymmetry that the structure's symmetry forbids. Where it makes a site's atoms differ, the largest is given. An NQR line leaves out the hyperfine field of that order, which would split it.", "The remaining notes are on the crystal's structure and ground state.", "A real form can lie above another if it is made at high pressure or temperature. DFT can also misrank two forms, as r²SCAN puts rutile above anatase, and hcp Co above bcc.", "In our tests on oxides of divalent Mn or Ni, the gap in r²SCAN with a U was mostly too narrow, by up to 1.8 eV.", "r²SCAN+U can choose the wrong magnetic order, or give one to a crystal that really has none."], "caution": "Some of these results are doubtful; see the notes after them.", "values": {"sites": {"Na": {"Vzz_1e21_V_per_m2": -1.09, "asymmetry": 0.92, "Vzz_axis": "along b", "isotope": "23Na", "quadrupole_coupling_size_MHz": 2.73, "highest_NQR_line_MHz": 1.55}, "Mn": {"Vzz_1e21_V_per_m2": -6.66, "asymmetry": 0.89, "isotope": "55Mn", "quadrupole_coupling_size_MHz": 53.1, "highest_NQR_line_MHz": 14.3}, "P": {"Vzz_1e21_V_per_m2": 0.73, "asymmetry": 0.22}, "O1": {"Vzz_1e21_V_per_m2": 8.95, "asymmetry": 0.24, "isotope": "17O", "quadrupole_coupling_size_MHz": 5.54, "highest_NQR_line_MHz": 1.64}, "O2": {"Vzz_1e21_V_per_m2": 8.94, "asymmetry": 0.17, "isotope": "17O", "quadrupole_coupling_size_MHz": 5.53, "highest_NQR_line_MHz": 1.65}, "O3": {"Vzz_1e21_V_per_m2": 8.83, "asymmetry": 0.19, "isotope": "17O", "quadrupole_coupling_size_MHz": 5.47, "highest_NQR_line_MHz": 1.63}}}, "structure": {"cell": {"a": 9.111, "b": 6.889, "c": 5.096}, "sites": [["Na", "4c", 0.1484, 0.25, 0.4748], ["Mn", "4a", 0, 0, 0], ["P", "4c", 0.3235, 0.25, 0.9731], ["O", "4c", 0.1522, 0.25, 0.9583], ["O", "4c", 0.3789, 0.25, 0.2606], ["O", "8d", 0.1215, 0.5679, 0.3318]], "relaxed_in": "r²SCAN+U (U = 1.7 eV on Mn)", "starting_structure": "a measured one from the Crystallography Open Database"}, "ground_state": {"method": "r²SCAN+U", "program": "dft", "energy_above_hull_meV_per_atom": 9, "magnetic_order": "antiferromagnetic"}, "notes_on_the_results": {"notes": ["Where the asymmetry is near 1, Vzz's sign and axis say little.", "The remaining notes are on the crystal's structure and ground state.", "The crystal lies 9 meV per atom above another structure of this formula, one from the Materials Project in space group Pnma too but with its atoms arranged differently."]}, "run_times": {"this_property": ["r²SCAN+U single point with electric field gradients (28 atoms, 120 k-points, spin-polarised): 43 s on 16 vCPUs (Intel Xeon)."]}}